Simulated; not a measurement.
{"material": "amorphous Zr₄₃Hf₃₆Mg₂₁ oxide", "family": "amorphous high-κ oxides", "design": {"base": "Zr", "second": "Hf", "second_percent": 36, "third": "Mg", "third_percent": 21, "fourth": null, "fourth_percent": 0, "nitrogen": 0}, "nominal_atomic_percent": {"Hf": 12.9, "Mg": 7.53, "O": 64.16, "Zr": 15.41}, "method": "One cell of this glass, which learned potentials quenched from the melt and DFT then relaxed. One cell's values scatter about the glass's. Springs kept the hot anions from pairing. So fast a quench leaves more disorder than a real glass has, and the composition may really crystallise or unmix. VASP then calculated the cells in r²SCAN+rVV10 at one k-point, without spin. A cell counts as relaxed if no force is over 0.15 eV/Å. A learned potential proposes how the ions follow a strain or a field, and directions in which it slides are pinned. That can leave one cell's modulus a fifth too high. The moduli are Voigt's averages, an upper bound. Neighbours are counted within 1.32 times the cation's usual distance to its three nearest anions, and their means are over the cations. The mean bond length averages each kind of bond's median. The formation energy is from the elements' crystals and molecules, whose runs had their own cutoff and k-meshes, with no correction. The electrons' responses are plain r²SCAN's. The spectrum is of independent electrons on a finer mesh, with the empty bands raised by HSE06's shift. Tauc's line is fitted where α is 30,000 to 200,000 per cm, and no gap is given where it ends well below the cells' lowest transitions. The index is at 633 nm, from ε∞ in a finite field, with that spectrum's dispersion.", "check_against_measurements": {"summary": "Against measurements on dense films and bulk glasses of oxides and oxynitrides, this method's mean error, and its root-mean-square error in a change, were: density 1% low and 5% (45 cases); Young's modulus 18% low and 21% (29 cases); index 1% high and 3% (34 cases); dielectric constant κ 3% low and 37% (76 cases); Tauc gap 13% low and 23% (31 cases, and 1 with no value). Over amorphous materials of all sorts, they were 1% high and 2% for 50 bond lengths, and 1% high and 13% for 53 coordination numbers. No formation energy or thermal conductivity was compared.", "properties": {"density": {"bar": "met", "least_change_taken_as_resolved": "12%"}, "Young's modulus": {"bar": "missed, with an error in a change of 21% (23% among films), against a bar of 11% and 64% for predicting no change", "least_change_taken_as_resolved": "26%"}, "refractive index": {"bar": "missed, with an error in a change of 4.1% among films, against a bar of 3.5% and 19% for predicting no change", "least_change_taken_as_resolved": "7%"}, "dielectric constant κ": {"bar": "missed, with an error in a change of 37% (45% among films), against a bar of 15% and 90% for predicting no change", "least_change_taken_as_resolved": "57%"}, "Tauc gap": {"bar": "missed, with an error in a change of 23%, against a bar of 9% and 39% for predicting no change", "least_change_taken_as_resolved": "26%"}, "mean bond length": {"bar": "missed, with an error in a change of 2.7% among films, against a bar of 2% and 22% for predicting no change", "least_change_taken_as_resolved": "4%"}, "mean coordination number": {"bar": "missed, with an error in a change of 13% (15% among films), against a bar of 10% and 69% for predicting no change", "least_change_taken_as_resolved": "17%"}}}, "known_limit": "In the comparison with measurements, five of nine films with much La or Zr had a calculated κ of 1.6 to 1.8 times the measured one, though two of LaLuO₃ had a third too little. So a rise in κ that comes from adding either may not be real.", "atoms_in_the_cell": {"Hf": 13, "Mg": 8, "O": 64, "Zr": 15}, "density_g_per_cm3": 6.773, "mean_coordination": 6.028, "mean_bond_length_angstrom": 2.111, "formation_energy_ev_per_atom": -3.578, "static_dielectric_constant": 20.85, "refractive_index": 2.081, "tauc_gap_ev": 5.22, "electronic_dielectric_constant": 4.202, "hse06_gap_between_levels_at_gamma_ev": 5.292, "failures": ["It gave no elastic constants. They came out unstable, which this method's noise can cause."], "structure_from_the_learned_potential": {"cubic_cell_side_angstrom": 10.669, "positions_angstrom": {"Hf": [[10.213, 10.599, 5.0], [8.632, 7.831, 7.192], [5.378, 3.979, 8.768], [4.725, 5.451, 2.922], [2.558, 8.986, 5.966], [8.884, 8.809, 10.082], [4.309, 8.938, 2.822], [1.438, 2.697, 3.369], [2.547, 5.708, 0.415], [5.551, 9.274, 7.624], [10.316, 5.43, 1.542], [1.055, 6.104, 5.487], [8.642, 5.792, 4.404]], "Mg": [[10.251, 3.023, 6.022], [1.363, 3.682, 8.718], [5.308, 6.572, 5.689], [3.214, 6.507, 8.018], [9.511, 10.171, 2.245], [6.928, 1.354, 2.904], [5.38, 10.453, 0.053], [1.271, 8.146, 2.763]], "O": [[9.135, 4.264, 0.111], [7.016, 4.843, 9.636], [7.975, 7.723, 3.723], [8.987, 1.122, 9.453], [2.514, 7.291, 9.741], [8.062, 2.291, 1.509], [2.592, 9.363, 1.752], [10.158, 3.871, 7.891], [6.162, 2.18, 4.614], [10.549, 5.85, 3.647], [1.724, 2.048, 7.411], [5.652, 3.645, 2.383], [8.382, 0.153, 3.777], [5.4, 0.921, 1.719], [8.163, 9.497, 1.111], [1.503, 7.598, 7.151], [6.484, 0.028, 6.318], [5.684, 8.795, 1.355], [5.677, 10.242, 3.823], [3.897, 6.907, 1.571], [3.194, 2.258, 4.51], [7.562, 9.333, 8.441], [7.203, 7.53, 10.253], [4.376, 5.653, 9.56], [0.207, 3.504, 1.983], [2.034, 7.57, 4.547], [0.827, 1.822, 9.892], [0.227, 9.247, 0.091], [3.733, 5.103, 4.647], [0.124, 1.768, 4.434], [6.525, 5.362, 4.561], [7.874, 5.918, 7.298], [6.187, 5.981, 1.403], [3.602, 0.842, 10.47], [8.646, 3.94, 5.257], [5.082, 4.805, 6.858], [4.156, 7.82, 6.845], [4.827, 8.873, 9.441], [7.024, 2.925, 7.689], [9.722, 7.102, 8.886], [2.438, 1.63, 1.95], [3.891, 10.41, 6.902], [3.314, 9.999, 4.387], [2.134, 5.089, 7.16], [5.007, 7.418, 3.869], [5.674, 2.965, 10.527], [9.41, 1.225, 6.75], [10.668, 0.827, 1.536], [4.487, 2.257, 6.812], [1.277, 6.597, 1.613], [3.456, 3.21, 9.064], [1.918, 10.259, 8.952], [5.715, 0.565, 8.805], [3.259, 4.328, 1.803], [8.94, 9.284, 5.86], [0.947, 4.871, 10.305], [0.082, 9.44, 3.521], [1.026, 10.254, 6.332], [9.865, 6.698, 5.906], [8.374, 5.349, 2.402], [6.686, 8.029, 6.312], [10.026, 9.479, 8.317], [1.233, 4.048, 5.038], [9.38, 7.178, 0.852]], "Zr": [[3.202, 3.74, 6.033], [4.597, 0.866, 5.166], [9.842, 2.287, 0.487], [7.573, 0.977, 7.967], [1.029, 8.377, 9.016], [8.935, 5.125, 8.789], [5.221, 7.286, 10.566], [7.123, 4.068, 0.936], [7.24, 9.371, 4.724], [0.182, 0.744, 8.188], [4.256, 2.415, 1.244], [1.74, 0.135, 0.607], [6.695, 3.691, 5.752], [3.432, 1.235, 8.435], [7.617, 7.442, 1.727]]}}, "structure_relaxed_by_dft": {"cubic_cell_side_angstrom": 10.636, "positions_angstrom": {"Hf": [[10.174, 10.584, 4.968], [8.624, 7.816, 7.165], [5.362, 3.952, 8.746], [4.711, 5.434, 2.945], [2.549, 8.968, 5.955], [8.835, 8.797, 10.054], [4.278, 8.906, 2.835], [1.456, 2.722, 3.348], [2.547, 5.666, 0.417], [5.532, 9.245, 7.599], [10.272, 5.424, 1.529], [1.072, 6.094, 5.451], [8.619, 5.779, 4.389]], "Mg": [[10.233, 3.013, 5.986], [1.36, 3.656, 8.688], [5.298, 6.549, 5.687], [3.209, 6.48, 7.997], [9.471, 10.144, 2.232], [6.93, 1.35, 2.892], [5.39, 10.432, 0.059], [1.258, 8.117, 2.739]], "O": [[9.107, 4.257, 0.099], [6.984, 4.841, 9.605], [7.959, 7.699, 3.715], [8.973, 1.069, 9.421], [2.542, 7.277, 9.728], [8.034, 2.279, 1.48], [2.576, 9.33, 1.751], [10.124, 3.823, 7.864], [6.176, 2.17, 4.603], [10.526, 5.839, 3.63], [1.728, 2.041, 7.359], [5.63, 3.636, 2.391], [8.356, 0.161, 3.766], [5.393, 0.915, 1.725], [8.102, 9.494, 1.107], [1.505, 7.571, 7.126], [6.456, 0.028, 6.293], [5.653, 8.769, 1.36], [5.659, 10.209, 3.806], [3.865, 6.879, 1.597], [3.212, 2.275, 4.487], [7.529, 9.323, 8.414], [7.163, 7.519, 10.219], [4.356, 5.619, 9.548], [0.208, 3.501, 1.964], [2.052, 7.565, 4.511], [0.839, 1.81, 9.845], [0.211, 9.216, 0.092], [3.694, 5.117, 4.659], [0.141, 1.772, 4.399], [6.494, 5.339, 4.532], [7.857, 5.881, 7.232], [6.144, 5.967, 1.398], [3.594, 0.829, 10.442], [8.633, 3.924, 5.226], [5.068, 4.793, 6.845], [4.148, 7.791, 6.83], [4.815, 8.868, 9.414], [7.028, 2.929, 7.683], [9.683, 7.059, 8.873], [2.427, 1.611, 1.946], [3.874, 10.372, 6.88], [3.303, 9.987, 4.376], [2.11, 5.072, 7.16], [5.019, 7.403, 3.875], [5.648, 2.953, 10.503], [9.382, 1.218, 6.709], [10.63, 0.827, 1.526], [4.495, 2.255, 6.804], [1.266, 6.577, 1.587], [3.434, 3.199, 9.029], [1.912, 10.201, 8.913], [5.681, 0.587, 8.769], [3.22, 4.295, 1.838], [8.912, 9.268, 5.842], [0.945, 4.852, 10.258], [0.076, 9.405, 3.502], [1.015, 10.227, 6.305], [9.846, 6.695, 5.88], [8.335, 5.329, 2.394], [6.675, 7.999, 6.301], [9.995, 9.414, 8.27], [1.231, 4.037, 5.027], [9.337, 7.182, 0.868]], "Zr": [[3.183, 3.721, 6.048], [4.597, 0.875, 5.148], [9.828, 2.286, 0.468], [7.555, 0.967, 7.939], [1.011, 8.31, 9.009], [8.894, 5.085, 8.743], [5.168, 7.28, 10.549], [7.097, 4.06, 0.938], [7.21, 9.337, 4.711], [0.191, 0.721, 8.138], [4.239, 2.404, 1.263], [1.729, 0.127, 0.601], [6.691, 3.685, 5.743], [3.427, 1.209, 8.417], [7.562, 7.427, 1.724]]}}, "run_times": ["melt and quench on the learned potential PET-MAD-S 1.6 (with VASP's single points, to correct its pressure), 6 runs (98 to 103 atoms): 4,504 to 8,647 s each on 4 vCPUs (AMD EPYC, Intel Xeon).", "r²SCAN+rVV10 relaxation in VASP, 6 runs (98 to 103 atoms): 249 to 519 s each on 16 vCPUs (AMD EPYC, Intel Xeon).", "r²SCAN response to a field in VASP, 4 runs (98 to 103 atoms): 863 to 1,608 s each on 16 vCPUs (AMD EPYC, Intel Xeon).", "r²SCAN+rVV10 force constants in VASP, 4 runs (98 to 103 atoms): 374 to 962 s each on 16 vCPUs (AMD EPYC, Intel Xeon).", "r²SCAN+rVV10 elastic constants in VASP, 4 runs (98 to 103 atoms): 916 to 1,345 s each on 16 vCPUs (AMD EPYC, Intel Xeon).", "HSE06 levels in VASP, 4 runs (98 to 103 atoms): 202 to 348 s each on 16 vCPUs (AMD EPYC, Intel Xeon).", "r²SCAN optical spectrum in VASP, 4 runs (98 to 103 atoms): 494 to 888 s each on 16 vCPUs (AMD EPYC, Intel Xeon).", "r²SCAN+rVV10 elastic constants in VASP, with no result, 2 runs: 962 to 1,221 s each on 16 vCPUs (AMD EPYC)."]}